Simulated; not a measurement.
{"formula": "Y2Bi", "space_group": "I4/mmm", "property": "magnetic moments under pressure", "method": {"name": "r²SCAN+rVV10, from cells of slightly less and more volume with the shape and atoms relaxed, at 0 K", "program": "dft", "known_error": "In our tests of r²SCAN on three strongly magnetic metals, the net moment's fall with pressure was within 12% of the measured one in two of them, but three times too small in YFe₂, and in 29 crystals whose d ln m/d ln V was 1 or more, another meta-GGA found no magnetic order in half, and typically differed by a factor of two in the rest."}, "notes": ["The values leave out spin–orbit coupling.", "The remaining notes are on the crystal's structure and ground state.", "r²SCAN+rVV10 can give a metal moments that are too large, or that the real one lacks, and can choose the wrong order."], "caution": "The crystal's structure or ground state is in some doubt; see the notes after the results.", "values": {"log_moment_slope_with_log_volume": 2.99, "hydrostatic_bulk_modulus_GPa": 55.7}, "structure": {"cell": {"a": 4.519, "c": 17.237}, "sites": [["Y", "4c", 0, 0.5, 0], ["Y", "4e", 0, 0, 0.1778], ["Bi", "4e", 0, 0, 0.3617]], "relaxed_in": "r²SCAN+rVV10", "starting_structure": "a calculated one, made by putting other elements into a structure from the Materials Project or the Crystallography Open Database and relaxing it with the learned potential PET-OMat"}, "ground_state": {"method": "r²SCAN+rVV10", "program": "dft", "energy_above_hull_meV_per_atom": 28, "magnetic_order": "ferromagnetic"}, "notes_on_the_results": {"notes": ["With 2% less and more volume (steps of 0.02 in ln V), and the shape and atoms relaxed, in the same magnetic order, the pressure changes by +1.17 and −1.06 GPa, which is a bulk modulus of 55.7 GPa. Each 1% of volume changes a by 0.39% and c by 0.22%.", "The integral of the spin density's size, which is 0.42 μB per atom, changes by −5.45% when squeezed and by +6.50% when stretched, so d ln m/d ln V is 2.99. The net moment changes by −0.064 and +0.076 μB per formula unit.", "The remaining notes are on the crystal's structure and ground state.", "Another structure of this formula, one from OQMD in space group P4/nmm, lies 27 meV per atom below the crystal."]}, "run_times": {"this_property": ["r²SCAN+rVV10 relaxation in a fixed cell, 5 runs (6 atoms, 512 k-points, spin-polarised): from 9 s (1 step) to 33 s (3 steps) on 16 vCPUs, summing to 1.7 min."]}}